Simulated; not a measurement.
{"formula": "AgAu2Bi", "space_group": "P4/mmm", "property": "optical response and colour of a metal", "method": {"name": "r²SCAN", "program": "dft", "known_error": "In our tests on 21 metals, its reflectance near 633 nm missed the measured one by 4 percentage points in the median, but by 19 to 28 in copper, TiN and AuAl₂, and in an earlier test by 38 in VN."}, "notes": ["The spectrum is that of independent particles, without local fields or spin–orbit coupling. The free electrons' damping isn't calculated, but taken as 0.1 eV. The transitions between bands are smeared by 0.1 eV, and their lifetimes, which would smooth peaks and dips, are left out.", "A reflectance is a flat surface's at normal incidence, and the colour is that of its mirror reflection in daylight. They and ε are means over polarisations. The film is free-standing and has that mean ε, and the sunlight is AM1.5G. The sphere is far smaller than the wavelength, and a value for a range is a mean over photon energy. The dip is the lowest clear local minimum from 390 to 750 nm, and its place is only rough.", "r²SCAN puts the filled d bands of Ag and Au too high, so any transitions from them begin too low, in a true metal by some tenths of an eV.", "The lowest plasmon is taken as the first energy at which ε₁ rises through zero with an ε₂ under 2, or under 5 if that zero is sharp. The strongest peak of energy loss can lie far higher. Over 8 eV ε₁ often grazes zero, so the plasmon can be many eV wide, and another zero could have counted. Its energy hasn't been tested against measurement."], "values": {"unscreened_plasma_energy_of_free_electrons_eV": 6.34, "least_unscreened_plasma_energy_over_polarisations_eV": 5.84, "polarisation_of_plasmon_and_onset": "across c", "lowest_plasmon_eV": 9.9, "interband_onset_eV": null, "reflectance_percent": {"450 nm": 60, "550 nm": 63, "633 nm": 66, "650 nm": 66}, "permittivity_at_633_nm": {"ε1": -11, "ε2": 24}, "dip_in_reflectance": {"wavelength_nm": 500, "reflectance_percent": 57}, "interband_ε2": {"0.5 eV": 62, "0.75 eV": 44, "1 eV": 46, "1.25 eV": 31, "1.5 eV": 22, "2 eV": 22, "3 eV": 16, "5 eV": 5.3}, "plasmonic_quality_−ε1/ε2_at_633_nm": 0.45, "colour_CIELAB": {"L*": 83, "a*": 3, "b*": 2, "C*": 4}, "sunlight_absorbed_by_an_opaque_piece_percent": 31, "daylight_through_a_10_nm_film_percent": 21, "width_of_hyperbolic_range_eV": 0.0, "absorption_of_a_small_sphere_in_water_um2_per_um3": {"400 to 700 nm": 13, "700 to 1350 nm": 4.1}, "mean_interband_ε2_from_800_to_2500_nm": 40}, "structure": {"cell": {"a": 3.638, "c": 6.213}, "sites": [["Ag", "1a", 0, 0, 0], ["Au", "2h", 0.5, 0.5, 0.226], ["Bi", "1b", 0, 0, 0.5]], "relaxed_in": "r²SCAN", "starting_structure": "a calculated one from the Alexandria database"}, "ground_state": {"method": "r²SCAN", "program": "dft", "energy_above_hull_meV_per_atom": 116, "magnetic_order": "none"}, "notes_on_the_results": {"notes": ["The free electrons' plasma energy is 6.34 eV (6.6 across c and 5.8 along c). The plasmon is given for light polarised across c, where the crystal conducts best. With the transitions between bands, the lowest plasmon lies at 9.90 eV, where that polarisation's ε₁ rises through zero and ε₂, with the free electrons' part, is 1.8.", "Up to 8 eV, the mean ε₂ of the transitions between bands has a local peak of 65 at 0.4 eV. For light polarised across c, the ε₂ of the transitions between bands is already over 1 at 0.3 eV, the lowest energy that is looked at, so no onset is given. A clear window, in which it stays under 1 just above the plasmon, is looked for only where the plasmon lies under 5 eV.", "At 633 nm, depending on the polarisation, it reflects 65% across c and 68% along c, a contrast of 2 points by the unrounded values.", "The absorption of a small sphere of it in water has no strong, clear peak between 0.5 and 5 eV, but rises to 104 μm² per μm³ by 5 eV. The sphere's plasmon needs ε₁ near −3.5 and a small ε₂."]}, "run_times": {"this_property": ["r²SCAN single point with independent-particle optics (4 atoms, 720 k-points, 180-point k-mesh for the optics, 63 bands, k·p interpolation between the k-points): 27 s on 4 vCPUs (AMD EPYC)."]}}